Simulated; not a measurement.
{"formula": "Ba3Si2As4", "space_group": "C2/c", "property": "point defect", "of": {"defect": "Ge on As's site", "site": ["As", "8f", 0.2455, 0.198, 0.2945]}, "method": {"name": "HSE06 supercell at one k-point, with the atoms held where r²SCAN+rVV10 left them after a search in PBEsol, and corrected for its size", "program": "VASP 6.6.1, with our DFT code for the band gap and the permittivities, and pydefect 0.10.1 for the correction", "known_error": "Only two deep acceptors' levels were checked, which were 0.06 and 0.13 eV deeper than measured."}, "notes": ["Only the nearest neighbours are listed, so longer bonds may be left out."], "caution": "Some of these results are doubtful; see the notes after them.", "values": {"host_band_gap_eV": 1.32, "stable_charges": [1, 0, -1], "transition_levels": [{"charges": "+1/0", "above_valence_band_eV": 0.29, "below_conduction_band_eV": 1.04}, {"charges": "0/-1", "above_valence_band_eV": 0.87, "below_conduction_band_eV": 0.45}]}, "structure": {"cell": {"a": 9.566, "b": 17.481, "c": 7.718, "beta": 122.58}, "sites": [["Ba", "4e", 0, 0.0565, 0.25], ["Ba", "4e", 0, 0.5659, 0.25], ["Ba", "4e", 0, 0.8097, 0.25], ["Si", "8f", 0.148, 0.3186, 0.3435], ["As", "8f", 0.2394, 0.4276, 0.2545], ["As", "8f", 0.2455, 0.198, 0.2945]], "relaxed_in": "r²SCAN+rVV10", "starting_structure": "a measured one from the Crystallography Open Database"}, "ground_state": {"method": "r²SCAN+rVV10", "program": "our DFT code", "energy_above_hull_meV_per_atom": 0, "magnetic_order": "none"}, "notes_on_the_results": {"notes": ["Charges from +1 to −1 were calculated, in a supercell of 54 atoms whose images lie 10.9 Å apart. There, at one mean-value k-point, away from Γ, VASP relaxed ten defect structures with PBEsol, and then, with r²SCAN+rVV10, the best at each charge that the defect held. A relaxation stops, often at its first step in the second functional, once it is predicted to gain under 4 meV more in the first or 8 meV in the second, and that gain is counted. One that runs out of steps may have up to 50 meV left. The size correction (after Kumagai and Oba) uses a static permittivity of 16 to 21 by axis. Of two sites it is on the one that is lowest at a charge of −1, by 0.34 eV in PBEsol. Its other charges were started only there, and on another site its levels may differ.", "VASP then ran HSE06 on three of the defect's structures and on the perfect cell, with the atoms held. Those are the states that were stable in r²SCAN or might become so, and the hybrid hasn't tested any other charge. The valence-band top is the perfect cell's highest level, moved by r²SCAN's step from its k-point to the true top, and the gap of 1.3 eV is HSE06's by our DFT code.", "As the Fermi level rises through the gap, the defect's charge goes from +1 to 0, then −1. (+1/0) lies 0.29 eV above the valence-band top and 1.04 eV below the conduction-band bottom. (0/−1) lies 0.87 eV above the valence-band top and 0.45 eV below the conduction-band bottom.", "Counting from the valence-band top, the study from r²SCAN+rVV10's energies, in the same gap, has (+1/0) at 0.18 eV; (0/−1) at 0.85 eV.", "At a charge of −1, it has 2 Si at 2.43 Å, where As had 2 Si at 2.42 Å. At a charge of 0, with one unpaired electron and 62% of the atoms' spin on one Ge, it has 2 Si at 2.46 Å, where As had 2 Si at 2.42 Å. At a charge of +1, it has 2 Si at 2.45 to 2.54 Å and 1 As at 2.83 Å, where As had 2 Si at 2.42 Å, and lies 0.8 Å off the site, and one As atom has moved 0.8 Å towards the defect's site.", "The remaining notes are on the crystal's structure and ground state.", "At its size, the gap in r²SCAN+rVV10 is typically 20 to 40% too narrow, by our tests, and can be under half the real one."]}, "run_times": {"this_property": ["Our DFT code, r²SCAN single point (18 atoms, 3×3×3 k-mesh): 14 s on 4 vCPUs (AMD EPYC).", "Our DFT code, r²SCAN single point (18 atoms, 80 k-points): 10 s on 16 vCPUs (AMD EPYC).", "Our DFT code, r²SCAN single point with band energies, 4 runs (18 atoms, 3×3×3 k-mesh): from 8 s (bands at 15 k-points) to 19 s (bands at 71 k-points) on 16 vCPUs (AMD EPYC), summing to 46 s.", "Our DFT code, r²SCAN single point with band energies (18 atoms, 36 k-points, bands at 4 k-points): 11 s on 4 vCPUs (AMD EPYC 9R45).", "Our DFT code, HSE06 single point with band energies (18 atoms, 36 k-points, bands at 4 k-points): 2.5 min on 32 vCPUs (AMD EPYC).", "Our DFT code, r²SCAN DFPT Γ-point phonons, permittivity and Born charges with their ground state (18 atoms, 48 k-points, further k-points of its own for the field's response): 9 s on one H100 GPU.", "pydefect, finite-size charge corrections, 11 runs: 2 to 3 s each on 4 vCPUs (AMD EPYC), summing to 24 s.", "Its runs, timed or not, include those on the perfect crystal, and the semilocal search for the defect's structures."]}}